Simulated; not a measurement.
{"formula": "Ca2SnO4", "space_group": "Imma", "property": "point defect", "of": {"defect": "Sb on Sn's site"}, "method": {"name": "HSE06 supercell at one k-point, with the atoms held where r²SCAN left them after a search in PBEsol, and corrected for its size", "program": "VASP 6.6.1, with our DFT code for the band gap and the permittivities, and pydefect 0.10.1 for the correction"}, "notes": ["Charges from +1 to −1 were calculated, in a supercell of 70 atoms whose images lie 9.5 Å apart. There, at one mean-value k-point, away from Γ, VASP relaxed eleven defect structures with PBEsol, and then, with r²SCAN, the best at each charge that the defect held. A relaxation stops, often at its first step in the second functional, once it is predicted to gain under 4 meV more in the first or 8 meV in the second, and that gain is counted. One that runs out of steps may have up to 50 meV left. The size correction (after Kumagai and Oba) uses a static permittivity of 8.2 to 10.6 by axis.", "VASP then ran HSE06 on three of the defect's structures and on the perfect cell, with the atoms held. Those are the states that were stable in r²SCAN or might become so, and the hybrid hasn't tested any other charge. The valence-band top is the perfect cell's highest level, moved by r²SCAN's step from its k-point to the true top, and the gap of 3.7 eV is HSE06's by our DFT code. These values leave out spin–orbit coupling, which hardly changes the ground state's gap.", "Only the nearest neighbours are listed, so longer bonds may be left out.", "The remaining notes are on the crystal's structure and ground state.", "The gap in r²SCAN is typically 20 to 30% too narrow, by our tests."], "caution": "Some of these results are doubtful; see the notes after them.", "values": {"host_band_gap_eV": 3.74, "stable_charges": null, "transition_levels": [{"charges": "+1/0", "above_valence_band_eV": null, "below_conduction_band_eV": null}, {"charges": "0/-1", "above_valence_band_eV": null, "below_conduction_band_eV": null}]}, "structure": {"cell": {"a": 6.474, "b": 6.645, "c": 9.523}, "sites": [["Ca", "4a", 0, 0, 0], ["Ca", "4e", 0, 0.25, 0.6114], ["Sn", "4c", 0.25, 0.25, 0.25], ["O", "8h", 0, 0.0373, 0.2486], ["O", "8i", 0.24, 0.25, 0.0364]], "relaxed_in": "r²SCAN", "starting_structure": "a guess, made by putting other elements into another crystal's structure, and relaxing or resizing it with learned potentials"}, "ground_state": {"method": "r²SCAN", "program": "our DFT code", "energy_above_hull_meV_per_atom": 77, "magnetic_order": "none"}, "notes_on_the_results": {"notes": ["As the Fermi level rises through the gap, the defect's charge seems to go from +1 to 0, then −1. (+1/0) isn't settled: at a charge of 0, the study in r²SCAN, with self-interaction taken out, traps its electron, and the hybrid binds it less than that study does, and by under 0.6 eV if at all, on a structure from that study. Whatever that state's energy, the charges +1 and −1 cross 3.70 eV above the valence-band top and 0.03 eV below the conduction-band bottom, so the donor level is at least that deep. (0/−1) isn't settled: at a charge of 0, the study in r²SCAN, with self-interaction taken out, traps its electron, and the hybrid binds it less than that study does, and by under 0.6 eV if at all, on a structure from that study. The charge of −1 may not be stable at all, since the state at a charge of 0 may lie lower.", "Counting from the valence-band top, the study from r²SCAN's energies, in the same gap, has (+1/0) at 3.26 eV. That study's energy at a charge of 0 isn't plain r²SCAN's, whose self-interaction tends to spread a carrier. The trapped electron's energy is taken from its orbital, as calculated in the same structure without that carrier. Not all of that study's levels are settled.", "At a charge of +1, it has 6 O at 1.96 to 2.05 Å, where Sn had 6 O at 2.04 to 2.15 Å. At a charge of −1, it has 6 O at 2.20 to 2.35 Å, where Sn had 6 O at 2.04 to 2.15 Å.", "With self-interaction taken out, the study in r²SCAN traps an electron 0.48 eV from the conduction-band bottom, at a charge of 0. Methods can differ by half an eV or more on such a carrier, even on one structure.", "These further numbers aren't settled. A state at a charge of 0 isn't counted, since a carrier is bound less than in r²SCAN with its self-interaction taken out. If it is counted, then by HSE06's own states, at +1, 0 and −1, (+1/0) lies 0.20 eV inside the conduction band.", "No starting structure put a second electron into the first one's distortion, so a state with two may lie lower than any here, which would deepen its level or add one.", "HSE06 often makes so wide a gap too narrow, by a few tenths of an eV or, in the widest, by over 2 eV, so levels may lie further from one edge or both than is given, and one just inside the true gap may be missed.", "The remaining notes are on the crystal's structure and ground state.", "The crystal lies 77 meV per atom above another structure of this formula, a measured one (COD 1529022) in space group Pbam."], "on_the_method": {"known_error": "Twenty donors' levels were 0.13 eV from measured ones on average, but the eight deeper than 0.1 eV were 0.3 off and the worst 1.2."}}, "run_times": {"this_property": ["Our DFT code, r²SCAN single point (14 atoms, 48 k-points): 10 s on 4 vCPUs (AMD EPYC).", "Our DFT code, HSE06 single point with band energies (14 atoms, 48 k-points, bands at 2 k-points): 51 s on 16 vCPUs (AMD EPYC).", "Our DFT code, r²SCAN single point with band energies (14 atoms, 5×5×5 k-mesh, bands at 4 k-points): 15 s on 4 vCPUs (AMD EPYC).", "Our DFT code, r²SCAN DFPT Γ-point phonons, permittivity and Born charges with their ground state (14 atoms, 48 k-points, further k-points of its own for the field's response): 21 s on 16 vCPUs (AMD EPYC).", "pydefect, finite-size charge corrections, 18 runs: 2 to 5 s each on 4 vCPUs (AMD EPYC), summing to 47 s.", "Its runs, timed or not, include those on the perfect crystal, and the semilocal search for the defect's structures."]}}